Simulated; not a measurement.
{"formula": "Ba13Sn8Si6P22", "space_group": "I-42m", "property": "Mössbauer parameters", "of": {"nucleus": "119Sn"}, "method": {"name": "r²SCAN+rVV10", "program": "dft", "known_error": "In our tests its isomer shifts missed 27 measured ones by 0.12 mm/s on average, and its splittings were typically a quarter off, and too large for tin(II)."}, "notes": ["The parameters are for atoms at rest. Velocities are for the γ ray of 23.87 keV. The splitting has the sign of eQVzz, for the excited level's tabulated quadrupole moment Q of −132 mb (Stone, IAEA, INDC(NDS)-0833, 2021).", "The isomer shift is against CaSnO₃ or SnO₂, from the density at the nucleus by a straight line that is fitted to the measured shifts of 27 sites. How well it ranks similar crystals hasn't been tested.", "Spin–orbit coupling is left out, which can move the gradients at and beside Sn. In our tests it moved some heavy elements' by next to nothing, and Bi's in Bi₂Se₃ by over half."], "caution": "The crystal's structure or ground state is in some doubt; see the notes after the results.", "values": {"sites": {"Sn": {"isomer_shift_mm_per_s": 2.46, "quadrupole_splitting_mm_per_s": 1.44, "Vzz_1e21_V_per_m2": -17.1, "asymmetry": 0.3, "Vzz_axis": "at 42° to its shortest bond (to P)"}}}, "structure": {"cell": {"a": 14.086, "c": 13.406}, "sites": [["Ba", "2a", 0, 0, 0], ["Ba", "8i", 0.1696, 0.1696, 0.3263], ["Ba", "16j", 0.1252, 0.3648, 0.5811], ["Sn", "16j", 0.0508, 0.2286, 0.83], ["Si", "4d", 0, 0.5, 0.25], ["Si", "8i", 0.084, 0.084, 0.597], ["P", "4e", 0, 0, 0.2928], ["P", "8g", 0.1837, 0, 0.5], ["P", "8i", 0.1712, 0.1712, 0.9657], ["P", "8i", 0.1765, 0.1765, 0.6948], ["P", "16j", 0.0919, 0.4019, 0.3425]], "relaxed_in": "r²SCAN+rVV10", "starting_structure": "a guess, made by putting other elements into another crystal's structure, and relaxing or resizing it with learned potentials"}, "ground_state": {"method": "r²SCAN+rVV10", "program": "dft", "energy_above_hull_meV_per_atom": 0, "magnetic_order": "none"}, "notes_on_the_results": {"notes": ["By Löwdin's projections, Sn's valence shell holds 1.51 s and 2.24 p electrons, of which the p orbital along the axis of Vzz holds 0.91 electrons, and the two across it 0.67 each on average. These counts move charge from anions to cations, so they compare only between sites with like neighbours, and to about 0.03 electron. In our tests such counts followed large changes of a gradient, but not always those of about 10%. In a few test crystals an s electron was worth about +3.6 mm/s of shift, and a p electron −0.4.", "The remaining notes are on the crystal's structure and ground state.", "At its size, the gap in r²SCAN+rVV10 is typically 20 to 40% too narrow, by our tests, and can be under half the real one."]}, "run_times": {"this_property": ["r²SCAN+rVV10 single point with electric field gradients (49 atoms, 3×3×3 k-mesh): 34 s on 16 vCPUs (AMD EPYC).", "r²SCAN+rVV10 single point (49 atoms, 3×3×3 k-mesh): 49 s on 16 vCPUs (AMD EPYC).", "Together these used 22 vCPU-minutes."]}}